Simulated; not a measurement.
{"formula": "Nd2Co15Ga2", "space_group": "R-3m", "property": "Bader charges", "method": {"name": "r²SCAN, with Bader's analysis of the density", "program": "our DFT code", "known_error": "In our tests on ten compounds of lanthanides with 4f in the core, our DFT code's charge on the lanthanide was 0.03 to 0.08 e higher than VASP's, and no other element's differed by more."}, "notes": ["Sites are numbered by element in the order of the structure's list, and are given only where an element's atoms differ by 0.05 e or more.", "A Bader charge is not an oxidation state: in a salt it's usually smaller, and in an alloy it also counts how the atoms share the space.", "Our own script averages the atoms' charges, and gives any maximum of the density on a bond between two like atoms of a non-metal or metalloid to those atoms.", "Electrons between the atoms, as in an electride, count as an atom's unless the density has a maximum there.", "The remaining notes are on the crystal's structure and ground state.", "Nd is calculated as trivalent, with its 4f electrons held in the core, so their moment and levels are left out. Its PAW file is pslibrary's, regenerated with an added f projector that was set by agreement with VASP.", "r²SCAN puts the magnetic metals Cr, Fe and Co too low in energy beside many of their compounds, so one that has been made can seem unstable, most of all where that element is among its competing phases.", "r²SCAN can give a metal moments that are too large, or that the real one lacks, and can choose the wrong order."], "structure": {"cell": {"a": 8.408, "c": 12.302}, "sites": [["Nd", "6c", 0, 0, 0.3516], ["Co", "9d", 0.5, 0, 0.5], ["Co", "18f", 0.2833, 0, 0], ["Co", "18h", 0.1671, 0.8329, 0.1825], ["Ga", "6c", 0, 0, 0.1045]], "relaxed_in": "r²SCAN", "starting_structure": "a calculated one from the Materials Project"}, "values": {"mean_charges_e": {"Nd": 1.48, "Co": -0.22, "Ga": 0.14}, "charges_of_unlike_sites_e": {"Co1": -0.26, "Co2": -0.18, "Co3": -0.23}, "mean_basin_volumes_Å3": {"Nd": 17.6, "Co": 12.7, "Ga": 12.9}}, "ground_state": {"method": "r²SCAN", "program": "our DFT code", "energy_above_hull_meV_per_atom": 105, "magnetic_order_without_4f_moments": "ferromagnetic"}, "run_times": {"this_property": ["Our DFT code, r²SCAN single point with Bader charges (19 atoms, 400 k-points, spin-polarised): 84 s on 16 vCPUs (AMD EPYC)."]}}